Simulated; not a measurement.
{"formula": "Sr3CaCu2O6", "space_group": "Cm", "property": "magnetic ground state among collinear orders", "method": {"name": "r²SCAN", "program": "dft", "known_error": "On insulators without a U in our tests, it told rightly whether a magnet has a net moment or is an antiferromagnet in 124 of 135, missed measured ordered moments by 0.4 μB on average, and gave an order to 9 of 22 that really have none. Its competing phases and elements may have used one too. Put on one zero, their energies agreed within 0.13 meV per atom in nine of ten, but about one magnetic run in fifty ended in another state."}, "notes": ["The moments are spins alone, and a site's is that within a sphere whose radius is about 0.4 of its atom's shortest bond.", "A label such as Cu1 counts that element's sites, in the structure's order."], "caution": "Some of these results are doubtful; see the notes after them.", "values": {"magnetic_order": "antiferromagnetic", "kind_of_order_is_decided_in_this_method": true, "net_moment_μB_per_formula_unit": 0.0, "site_moments_μB": {"Cu1": [0.46, -0.46], "Cu2": [0.46, -0.46], "O3": [0.07, -0.07], "O4": [0.06, -0.06], "O5": [0.08, -0.08], "O6": [0.07, -0.07]}, "list_of_orders": [{"order": "the ground state's order (spins opposed in all of the Cu1–Cu2 pairs at 3.33 Å, all at 3.56 Å, all of the Cu1–Cu1 pairs at 3.89 Å, all of the Cu2–Cu2 pairs at 3.89 Å, half of the Cu1–Cu1 pairs at 6.75 Å and none at 6.90 Å)", "energy_meV_per_magnetic_atom": -65}, {"order": "spins opposed in all of the Cu1–Cu2 pairs at 3.33 Å, none at 3.56 Å, all of the Cu1–Cu1 pairs at 3.89 Å, all of the Cu2–Cu2 pairs at 3.89 Å, half of the Cu1–Cu1 pairs at 6.75 Å and all at 6.90 Å", "energy_meV_per_magnetic_atom": -65}, {"order": "spins opposed in none of the Cu1–Cu2 pairs at 3.33 Å, all at 3.56 Å, all of the Cu1–Cu1 pairs at 3.89 Å, all of the Cu2–Cu2 pairs at 3.89 Å, half of the Cu1–Cu1 pairs at 6.75 Å and all at 6.90 Å", "energy_meV_per_magnetic_atom": -64}, {"order": "no moments", "energy_meV_per_magnetic_atom": 0}]}, "structure": {"cell": {"a": 12.984, "b": 3.881, "c": 6.897, "beta": 105.38}, "sites": [["Sr", "2a", 0, 0, 0], ["Sr", "2a", 0.002, 0, 0.4969], ["Sr", "2a", 0.2964, 0, 0.6463], ["Ca", "2a", 0.2959, 0, 0.1459], ["Cu", "2a", 0.649, 0, 0.3141], ["Cu", "2a", 0.6499, 0, 0.8316], ["O", "2a", 0.1521, 0, 0.3156], ["O", "2a", 0.1526, 0, 0.8334], ["O", "2a", 0.4906, 0, 0.2435], ["O", "2a", 0.4941, 0, 0.7446], ["O", "2a", 0.8041, 0, 0.3887], ["O", "2a", 0.804, 0, 0.9119]], "relaxed_in": "r²SCAN", "starting_structure": "a calculated one from the Materials Project"}, "ground_state": {"method": "r²SCAN", "program": "dft", "energy_above_hull_meV_per_atom": 11}, "notes_on_the_results": {"notes": ["By their coarse meshes of k-points, the list's energies can be several meV off.", "Spins are opposed in all of the Cu1–Cu2 pairs at 3.33 Å and in all at 3.57 Å. The pairs that O bridges at over 140° are Cu–O–Cu at 3.88 Å (178°), all opposed.", "This is the lowest state found from 15 collinear starts. The list's distances and energies, per Cu, are from rougher runs with fewer k-points, on the structure relaxed from parallel spins. With the two compared states relaxed and with the full k-points, this state lies 74 meV per Cu below the state without moments. The list leaves out further states, from −64 up. In the list, the state at 0 is a metal.", "Without a U, the gap in r²SCAN of a compound with moments on an open d shell can be several times too narrow."]}}